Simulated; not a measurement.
{"step": "HCOOH* + F* → HCOO* + HF*", "face": "Mo(111)", "about": "Part of a network of reactions for the thermal atomic layer deposition of Mo on itself. The slab was cut from the crystal at rev-vdW-DF2's lattice (a = 3.149 Å), and is 9.7 Å thick, with its lowest 50% of atoms held. In rev-vdW-DF2 its surface energy is 8% above that of the lowest face that was tried, (110). In rev-vdW-DF2's tests of this slab with Cl, CO and an adatom, a finer k-mesh than the energies' moved an energy of adsorption by up to 0.03 eV (1.5%), a wider cell (where the site was the same) by 0.010 eV (0.6%), and more held layers by 0.06 eV (3.7%), where the percentages are of those energies' mean size.", "method": "Plane-wave PAW DFT in our DFT code. rev-vdW-DF2 made the structures and vibrations, from starts that learned potentials proposed, and r²SCAN+rVV10, optB88-vdW and RPBE are single points on those structures. optB88-vdW is close kin to rev-vdW-DF2, so their agreement shows little, and RPBE has no dispersion, so it binds large fragments too weakly. A star marks what is adsorbed. Each fragment is alone in its cell on a clean face, where a film that grows is crowded and rough. Energies are electronic, with no zero-point energy unless they say so. The slab is Mo84, with its lowest 42 atoms held, in a cell of 1.20 nm² by 27.5 Å, with a dipole correction. Its k-mesh is 2×2 shifted for structures and 3×3 shifted for energies, which are extrapolated from a Gaussian smearing of 0.2 eV. Each energy had a search for lower electronic states. rev-vdW-DF2's also tested for a magnet, and the other methods have spin only where it found one. Wavenumbers are with the slab held still, so by the reduced mass the stretch of a bond to one of its atoms is too low, by up to about half where that atom is much the lighter. Reactants and products are each at their lowest found, and apart, from runs that aren't among those timed here. Atoms count as bonded within 1.22 times the sum of their covalent radii plus 0.1 Å, and hollows of different stacking aren't told apart.", "search": "The learned potential PET-MAD began 18 scans and 40 guesses with the bonds half made, and refined the lowest, which it also tried at 24 other places. Another learned potential climbed from 32 copies of the lowest tops. DFT tried 2 of the lowest paths, and a lower one may exist. Moves between sites and conformers are taken to be faster than the step. One calculator jumped between all these structures, which is the likely cause of any warning on its trajectory's energy.", "known_errors": ["Against 15 barriers of small molecules on Ru, Rh, Ir and NiAl, derived from measurements (three are those of functionals that match molecular beams, one of them RPBE), the mean absolute error was 0.41 eV (46% of the mean size) in rev-vdW-DF2, 0.50 (55%) in r²SCAN+rVV10, 0.35 (39%) in optB88-vdW and 0.16 (18%) in RPBE. On average rev-vdW-DF2 put the 7 from the gas 0.56 eV (77%) too low, the 5 splittings on the surface 0.29 eV (31%) too low and the 3 recombinations 0.28 eV (22%) too high. In rev-vdW-DF2, 29 differences between them of over 0.2 eV (0.87 on average) were 58% off, and 86% had the right sign. So rev-vdW-DF2 missed our pass mark (0.2 eV and 25%, with differences under 50% off and 85% right in sign). RPBE met it. Trends between faces are barely tested. No measured case had a halogen, a precursor or a large ligand, or was on Mo or a silicide.", "A random 162 steps were searched again on PET-MAD alone, about three times as hard and from another seed. In rev-vdW-DF2 its top was over 0.1 eV lower (about 14% of a typical barrier) in 24, and that much higher in 11. Only 10 of the lower ones were converged saddles that lead to the products, and those were at most 0.5 eV lower.", "As a test of the program alone, VASP made r²SCAN+rVV10 single points on the same structures for 1099 steps of smaller fragments without spin. Its barriers differed from our DFT code's by a mean 0.004 eV (0.6% of their mean size), and by at most 0.03."], "outcome": "The top is a saddle that was converged on DFT's forces, with a negative curvature along its mode. DFT relaxations from its two sides gave the structures before and after it. Those could stop at 0.05 eV/Å, so either may be a shelf and no true minimum.", "top_above_the_reactants_eV": {"rev-vdW-DF2": 0.48, "r²SCAN+rVV10": 0.45, "optB88-vdW": 0.52, "RPBE": 0.69, "range": "0.24 eV, 45% of their mean size (0.07 eV without RPBE)"}, "reaction_energy_eV": {"rev-vdW-DF2": 0.45, "r²SCAN+rVV10": 0.4, "optB88-vdW": 0.5, "RPBE": 0.47, "range": "0.10 eV, 22% of their mean size (0.10 eV without RPBE)", "signs": "agree"}, "rates": {"about": "By transition-state theory, at kT/h over the highest in free energy of the top and the two sides, with no tunnelling, diffusion or count of equivalent paths. Where two fragments meet, a constant is per site, and is to be multiplied by both coverages. The adsorbate's atoms vibrate harmonically on a rigid slab, with imaginary modes and those under 50 cm⁻¹ raised to that, which understates the entropy of what is loosely bound.", "°C": [200, 300, 400], "forward": {"rev-vdW-DF2_zero_point_change_to_the_top_eV": -0.06, "rev-vdW-DF2_prefactor_over_the_top_at_300_°C_per_s": "9.9e+11", "log10_rate_constant_per_s": {"rev-vdW-DF2": [7.5, 8.3, 8.8], "r²SCAN+rVV10": [7.9, 8.6, 9.1], "optB88-vdW": [7.1, 8.0, 8.5], "RPBE": [5.3, 6.5, 7.3], "range": [2.6, 2.1, 1.8], "range_without_RPBE": [0.8, 0.6, 0.6]}}, "backward": {"rev-vdW-DF2_zero_point_change_to_the_top_eV": -0.02, "rev-vdW-DF2_prefactor_over_the_top_at_300_°C_per_s": "3.2e+11", "log10_rate_constant_per_s": {"rev-vdW-DF2": [11.5, 11.4, 11.4], "r²SCAN+rVV10": [11.3, 11.3, 11.3], "optB88-vdW": [11.6, 11.5, 11.5], "RPBE": [9.5, 9.8, 10.0], "range": [2.1, 1.7, 1.5], "range_without_RPBE": [0.3, 0.2, 0.2]}}}, "in_rev-vdW-DF2": {"apart": {"HCOOH*": "O to 1 Mo (×2); C to 2 Mo", "F*": "F to 1 Mo", "HF*": "F to 1 Mo", "HCOO*": "O to 2 Mo; O to 1 Mo"}, "along_the_path": {"before": {"eV_against_the_top_on_the_structures_mesh": -0.25, "parting_O4–H5_Å": 1.01, "forming_H5–F6_Å": 1.63, "bonded": "O to 2 Mo; C to 1 Mo; O to 1 Mo; F to 1 Mo"}, "top": {"eV_against_the_top_on_the_structures_mesh": 0.0, "parting_O4–H5_Å": 1.21, "forming_H5–F6_Å": 1.17, "bonded": "O to 2 Mo; O to 1 Mo; F to 1 Mo"}, "after": {"eV_against_the_top_on_the_structures_mesh": -0.04, "parting_O4–H5_Å": 1.48, "forming_H5–F6_Å": 1.01, "bonded": "O to 2 Mo; O to 1 Mo; F to 1 Mo"}}, "at_the_top": {"bonds_to_the_slab_Å": {"O1–Mo(s)": [2.23, 2.24], "O4–Mo(s)": [2.3], "F6–Mo(s)": [2.16]}, "own_bonds_Å": {"O1–C2": 1.29, "C2–H3": 1.1, "C2–O4": 1.32, "O4–H5": 1.21, "H5–F6": 1.17}, "bader_charge_e": -1.03, "bader_charges_e": {"O1": -1.19, "C2": 1.31, "H3": 0.1, "O4": -1.18, "H5": 0.67, "F6": -0.75}, "work_function_eV": {"clean": 4.27, "with_it": 4.07}, "d_band_centre_of_the_bonded_atoms_when_clean_eV": -0.12, "largest_move_of_a_slab_atom_Å": 0.13, "wavenumbers_cm-1": "282i 92 111 178 207 224 288 347 511 559 714 817 1152 1203 1292 1368 1467 3034", "structure_Å": "O1 0.00 0.00 1.40; C2 -0.01 1.15 1.99; H3 -0.73 1.34 2.80; O4 0.97 2.01 1.82; H5 0.51 3.11 1.99; F6 -0.08 4.12 2.02; Mo(s) 0.84 -0.22 -0.66; Mo(s) -1.74 0.31 0.05; Mo(s) 2.46 1.82 0.08; Mo(s) -0.85 4.66 0.08"}}, "run_times": ["a search for a fragment's poses with the learned potential PET-MAD (89 atoms): 420 s on 16 vCPUs (AMD EPYC).", "a search for a step's saddles with the learned potential PET-MAD (90 atoms): 1,835 s on 16 vCPUs (AMD EPYC).", "rev-vdW-DF2 search for a saddle and its ends in our DFT code, with the learned potential PET-MAD choosing the steps, 2 runs (90 atoms): 1,182 to 2,447 s each on 16 vCPUs (Intel Xeon).", "rev-vdW-DF2 relaxation of a slab in our DFT code (84 atoms): 71 s on 16 vCPUs (Intel Xeon).", "rev-vdW-DF2 single point on a slab in our DFT code, with a search for lower electronic states, 3 runs (84 to 90 atoms): 73 to 1,728 s each on 16 vCPUs (AMD EPYC, Intel Xeon).", "r²SCAN+rVV10 single point on a slab in our DFT code, with a search for lower electronic states, 2 runs (84 to 90 atoms): 220 to 384 s each on 16 vCPUs (AMD EPYC, Intel Xeon).", "optB88-vdW single point on a slab in our DFT code, with a search for lower electronic states, 2 runs (84 to 90 atoms): 70 to 156 s each on 16 vCPUs (AMD EPYC, Intel Xeon).", "RPBE single point on a slab in our DFT code, with a search for lower electronic states, 2 runs (84 to 90 atoms): 80 to 142 s each on 16 vCPUs (AMD EPYC, Intel Xeon).", "searches for saddles and their ends with a learned potential, and not DFT (90 atoms): 24 s on one shared H100.", "rev-vdW-DF2 force constants of an adsorbate by finite differences in our DFT code (90 atoms): 2,561 s on 16 vCPUs (Intel Xeon)."]}